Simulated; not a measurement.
{"formula": "Ca3C3Se", "space_group": "P1", "property": "relaxed structure and formation energy", "method": {"name": "r²SCAN", "program": "dft", "known_error": "On alloys and other crystals with few anions or none in our tests, it missed measured formation enthalpies by 0.05 eV per atom and volumes by 1.5% on average. Its competing phases and elements may have used any of our builds. Put on one zero, their energies agreed within 0.13 meV per atom in nine of ten, but about one magnetic run in fifty ended in another state."}, "notes": ["The hull is built from a list of measured and predicted phases of these elements, in the same method. Most of those were relaxed by a learned potential and then loosely by DFT, which in a few left the potential's cell as it was.", "A label such as Ca1 counts that element's sites, in the structure's order."], "values": {"formation_energy_eV_per_atom": -0.759, "energy_above_hull_meV_per_atom": 104, "cohesive_energy_eV_per_atom": 5.28, "band_gap_eV": 1.01, "gap_is_direct": false, "least_direct_gap_eV": 1.55, "density_g_per_cm3": 3.07, "volume_Å3_per_atom": 18.17, "magnetic_order": "none", "dimensions_of_bonding": 3, "is_polar": true, "nearest_neighbours_Å": {"C–C": 1.32, "Ca–C": 2.46, "Ca–Se": 2.89}, "neighbours": {"Ca1": "3 C (1 at 2.63, 1 at 2.77 and 1 at 3.00 Å) and 3 Se (1 at 2.89, 1 at 3.01 and 1 at 3.12 Å) [CaC₃Se₃ trigonal prism; 3 more C at 3.56 to 3.61 Å]", "Ca2": "5 C at 2.46 to 2.77 Å and 2 Se at 2.99 and 3.00 Å [1 more C at 3.26 Å]", "Ca3": "6 C (5 at 2.57 to 2.72 and 1 at 3.07 Å) and 2 Se at 2.91 and 2.95 Å [1 more C at 3.33 Å]", "C1": "1 C at 1.34 Å and 5 Ca at 2.46 to 3.00 Å", "C2": "2 C at 1.32 and 1.34 Å (178° apart) and 4 Ca at 2.57 to 2.77 Å", "C3": "1 C at 1.32 Å and 5 Ca (4 at 2.55 to 2.72 and 1 at 3.07 Å)", "Se": "7 Ca at 2.89 to 3.12 Å"}, "shortest_distances_of_other_pairs_Å": {"Ca–Ca": 3.34}, "lowest_mixture_of_other_formulas": [{"formula": "Ca2C3", "space_group": "C2/m", "share_of_atoms": 0.714, "formation_energy_eV_per_atom": -0.28, "structure_is_from": "our own calculations"}, {"formula": "CaSe", "space_group": "Fm-3m", "share_of_atoms": 0.286, "formation_energy_eV_per_atom": -2.324, "structure_is_from": "the Materials Project"}], "energy_above_that_mixture_meV_per_atom": 104}, "structure": {"cell": {"a": 3.883, "b": 5.517, "c": 6.851, "alpha": 101.23, "beta": 106.39, "gamma": 108.14}, "sites": [["Ca", "1a", 0, 0, 0], ["Ca", "1a", 0.0215, 0.3741, 0.6708], ["Ca", "1a", 0.5132, 0.6645, 0.3814], ["C", "1a", 0.2139, 0.8382, 0.6595], ["C", "1a", 0.2653, 0.0049, 0.5422], ["C", "1a", 0.3083, 0.1619, 0.42], ["Se", "1a", 0.7444, 0.4644, 0.0339]], "relaxed_in": "r²SCAN", "before_relaxation": {"source": "a calculated one from the Open Quantum Materials Database", "space_group": "P1", "cell": {"a": 3.913, "b": 5.498, "c": 6.872, "alpha": 101.7, "beta": 106.25, "gamma": 107.17}, "sites": [["Ca", "1a", 0, 0, 0], ["Ca", "1a", 0.0177, 0.3764, 0.6692], ["Ca", "1a", 0.5033, 0.6609, 0.3794], ["C", "1a", 0.1927, 0.8398, 0.6553], ["C", "1a", 0.2573, 0.0061, 0.5389], ["C", "1a", 0.3143, 0.1646, 0.4189], ["Se", "1a", 0.7385, 0.4639, 0.0315]]}}, "notes_on_the_results": {"notes": ["DFT reaches this structure both by itself and after a learned potential has taken the relaxation's first steps. No distortion of lower symmetry was looked for, except any that an order of spins or orbitals brings, so the crystal may be unstable against one.", "Through its 3 C and 3 Se, Ca1 shares a face with 1 Ca, edges with 7 Ca, and corners with 13 Ca (Ca–Se/C–Ca 88 to 175°). Through its 5 C and 2 Se, Ca2 shares faces with 3 Ca, edges with 7 Ca, and corners with 7 Ca. Through its 6 C and 2 Se, Ca3 shares faces with 4 Ca, edges with 6 Ca, and corners with 10 Ca.", "The formation energy is relative to fcc Ca, graphite and trigonal Se.", "Another structure of this formula, one from OQMD in space group P-6m2, lies 10 meV per atom below the crystal. That structure has a formation energy of −0.769 eV per atom and 19.0 Å³ per atom, and is listed with 7 atoms in its primitive cell. On its own mesh of k-points, that structure's gap is 1.5 eV in r²SCAN.", "No moments survive from a start with parallel spins.", "The band gap is indirect, from the zone-boundary point k = (0, 0.5, 0) to the zone-boundary point k = (−0.5, 0.5, 0.5). The least direct gap lies at the zone-boundary point k = (0.5, 0, 0). Here k is in the reciprocal axes of the conventional cell.", "At its size, the gap in r²SCAN is typically 20 to 40% too narrow, by our tests, and can be under half the real one."]}, "run_times": {"relaxation_and_ground_state": ["The learned potential PET-MAD, first guess at the structure, which DFT may not use (7 atoms): 10 s on 4 vCPUs (AMD EPYC).", "r²SCAN single point, 3 runs (7 atoms): from 16 s (72 k-points, spin-polarised) to 32 s (336 k-points) on 4 vCPUs (AMD EPYC), summing to 65 s.", "r²SCAN relaxation, 2 runs (7 atoms): 17 s (60 k-points, 5 steps) and 19 s (72 k-points, 6 steps) on 4 vCPUs (AMD EPYC).", "r²SCAN single point with band energies (7 atoms, 72 k-points, bands at 252 k-points): 11 s on 16 vCPUs (AMD EPYC).", "r²SCAN single point with band energies, 2 runs (7 atoms, 72 k-points): 10 s (bands at 37 k-points) and 10 s (bands at 15 k-points) on 4 vCPUs (AMD EPYC).", "Together these used 12 vCPU-minutes."]}}